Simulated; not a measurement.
{"formula": "La2Pt4GaP3", "space_group": "P-4m2", "property": "relaxed structure and formation energy", "method": {"name": "r²SCAN", "program": "our DFT code", "known_error": "On compounds other than oxides and halides in our tests, it missed measured formation enthalpies by 0.06 eV per atom and volumes by 1.6% on average. Its competing phases and elements may have used any of our builds. Put on one zero, their energies agreed within 0.13 meV per atom in nine of ten, but about one magnetic run in fifty ended in another state."}, "notes": ["A learned potential took the relaxation's first steps, and DFT finished it. No distortion of lower symmetry was looked for, except any that an order of spins or orbitals brings, so the crystal may be unstable against one.", "The values with spin–orbit coupling rest on a further run, with no atom moved. All the others leave it out. In our tests on six compounds, our DFT code and VASP differed by 0.01 eV per atom on average in the coupling's effect on the formation energy.", "The hull is built from a list of measured and predicted phases of these elements, in the same method. Most of those were relaxed by a learned potential and then loosely by DFT, which in a few left the potential's cell as it was.", "In our tests the cohesive energies of 22 transition metals missed by 0.4 eV per atom on average, and a compound carries its elements' errors in proportion.", "The states at the Fermi level are averaged over about 0.1 eV.", "A label such as Pt1 counts that element's sites, in the structure's order.", "Our list of phases has no other structure of this formula, so none was compared."], "values": {"formation_energy_eV_per_atom": -1.114, "energy_above_hull_meV_per_atom": 109, "cohesive_energy_eV_per_atom": 5.47, "band_gap_eV": 0.0, "states_at_fermi_level_per_eV_per_atom": 0.36, "unenhanced_sommerfeld_coefficient_mJ_per_K2_per_mol_of_atoms": 0.86, "density_g_per_cm3": 11.11, "volume_Å3_per_atom": 18.25, "magnetic_order": "none", "formation_energy_with_spin_orbit_eV_per_atom": -1.098, "band_gap_with_spin_orbit_eV": 0.0, "states_at_fermi_level_with_spin_orbit_per_eV_per_atom": 0.39, "dimensions_of_bonding": 3, "is_polar": false, "nearest_neighbours_Å": {"Pt–P": 2.39, "Pt–Ga": 2.49, "La–P": 3.25}, "neighbours": {"La": "6 P (4 at 3.25 and 2 at 3.30 Å), 8 Pt (4 at 3.25 and 4 at 3.28 Å) and 2 Ga at 3.30 Å [LaP₆ trigonal prism; 1 more P at 3.74 Å]", "Pt1 and Pt2": "4 P at 2.51 Å, 4 Pt at 3.04 Å and 4 La at 3.25 Å [PtP₄ tetrahedron, angles 106 to 118°]", "Pt3": "3 P (1 at 2.39 and 2 at 2.49 Å), 2 Ga at 2.49 Å and 4 La at 3.28 Å", "Ga": "4 Pt at 2.49 Å, 4 P at 3.04 Å and 4 La at 3.30 Å", "P1": "4 Pt at 2.49 Å, 4 Ga at 3.04 Å and 4 La at 3.30 Å", "P2": "5 Pt (1 at 2.39 and 4 at 2.51 Å) and 4 La at 3.25 Å"}, "lowest_mixture_of_other_formulas": [{"formula": "LaPtP", "space_group": "P6_3/mmc", "share_of_atoms": 0.4, "formation_energy_eV_per_atom": -1.553, "structure_is_from": "the Materials Project"}, {"formula": "La2Pt4P3", "space_group": "I-4m2", "share_of_atoms": 0.3, "formation_energy_eV_per_atom": -1.27, "structure_is_by_analogy": true}, {"formula": "PtGa", "space_group": "P6_3/mmc", "share_of_atoms": 0.2, "formation_energy_eV_per_atom": -0.708, "structure_is_from": "Alexandria"}, {"formula": "PtP2", "space_group": "Pa-3", "share_of_atoms": 0.1, "formation_energy_eV_per_atom": -0.794, "structure_is_from": "the Materials Project"}], "energy_above_that_mixture_meV_per_atom": 109}, "structure": {"cell": {"a": 4.297, "c": 9.884}, "sites": [["La", "2g", 0, 0.5, 0.247], ["Pt", "1a", 0, 0, 0], ["Pt", "1b", 0.5, 0.5, 0], ["Pt", "2g", 0, 0.5, 0.6267], ["Ga", "1c", 0.5, 0.5, 0.5], ["P", "1d", 0, 0, 0.5], ["P", "2g", 0, 0.5, 0.8686]], "relaxed_in": "r²SCAN", "before_relaxation": {"source": "a calculated one from the Alexandria database", "space_group": "P-4m2", "cell": {"a": 4.287, "c": 10.053}, "sites": [["La", "2g", 0, 0.5, 0.2451], ["Pt", "1a", 0, 0, 0], ["Pt", "1b", 0.5, 0.5, 0], ["Pt", "2g", 0, 0.5, 0.6297], ["Ga", "1c", 0.5, 0.5, 0.5], ["P", "1d", 0, 0, 0.5], ["P", "2g", 0, 0.5, 0.8673]]}}, "notes_on_the_results": {"notes": ["Through its 6 P, La shares faces with 2 La, edges with 2 La, 9 Pt and 2 Ga, and corners with 8 La (La–P–La 125 to 139°), 10 Pt and 4 Ga. Through their 4 P, Pt1 and Pt2 each share edges with 4 La and 4 Pt, and corners with 8 La and 8 Pt (Pt–P–Pt 118 to 121°). Through its 3 P, Pt3 shares edges with 5 La and 2 Ga, and corners with 2 La, 10 Pt (Pt–P–Pt 105 to 121°) and 4 Ga. Through its 4 P, Ga shares edges with 4 La, 4 Pt and 4 Ga, and corners with 8 La, 8 Pt and 4 Ga (Ga–P–Ga 180°).", "The formation energy is relative to double hcp La, fcc Pt, α-Ga and black P (measured enthalpies usually start from red P or else from white P, which lies higher).", "No lower state came from starting with parallel or opposed spins."]}, "run_times": {"relaxation_and_ground_state": ["The learned potential PET-MAD, first guess at the structure, which DFT may not use (10 atoms): 10 s on 4 vCPUs (AMD EPYC).", "Our DFT code, r²SCAN single point, 9 runs (10 atoms): from 15 s (64 k-points, spin-polarised) to 47 s (486 k-points) on 4 vCPUs (Intel Xeon), summing to 4.2 min.", "Our DFT code, r²SCAN single point, 3 runs (20 atoms, spin-polarised, light settings): from 24 s (98 k-points) to 49 s (128 k-points) on 16 vCPUs (Intel Xeon), summing to 1.9 min.", "Our DFT code, r²SCAN relaxation, 2 runs (10 atoms, 4 steps): 9 s (216 k-points) and 22 s (486 k-points) on 16 vCPUs (Intel Xeon).", "Our DFT code, r²SCAN single point with band energies (10 atoms, 256 k-points, bands at 126 k-points): 20 s on 16 vCPUs (Intel Xeon).", "Our DFT code, r²SCAN single point with density of states (10 atoms, 147 k-points, 1,176-point k-mesh for the density of states): 35 s on 4 vCPUs (Intel Xeon).", "Our DFT code, r²SCAN+SOC single point with density of states (10 atoms, 147 k-points, 1,176-point k-mesh for the density of states): 38 s on 16 vCPUs (Intel Xeon).", "Together these used 73 vCPU-minutes."]}}